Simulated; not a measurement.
{"formula": "Ba6Mg7H26", "space_group": "Immm", "property": "lattice thermal conductivity", "of": {"temperature_K": 600}, "method": {"name": "the phonons' Boltzmann equation with three-phonon, four-phonon and isotope scattering, and wave-like tunnelling between branches, on forces from r²SCAN", "program": "The DFT code, phono3py 4.13 and FourPhonon 1.3, with our own scripts for the force constants", "known_error": "In our tests near 300 K, some in PBEsol, crystals that were too anharmonic for this method or had imaginary modes came out at 0.3 to 4 times the measured value."}, "notes": ["The crystal is taken as perfectly ordered, and any mixing of its elements on one kind of site, as in a solid solution, would usually lower the conductivity, and greatly if their masses differ widely.", "An element's sites are numbered in the order in which the structure lists them.", "Wavevectors q are in the reciprocal axes of the conventional cell.", "The remaining notes are on the crystal's structure and ground state.", "The gap in r²SCAN is typically 20 to 30% too narrow, by our tests."], "caution": "Some of these results are doubtful; see the notes after them.", "structure": {"cell": {"a": 5.779, "b": 11.901, "c": 14.907}, "sites": [["Ba", "4i", 0, 0, 0.144], ["Ba", "8l", 0, 0.2407, 0.3525], ["Mg", "2b", 0, 0.5, 0.5], ["Mg", "4f", 0.2546, 0.5, 0], ["Mg", "4g", 0, 0.2415, 0], ["Mg", "4j", 0.5, 0, 0.2813], ["H", "4i", 0, 0, 0.4108], ["H", "4j", 0.5, 0, 0.129], ["H", "4j", 0.5, 0, 0.4132], ["H", "8l", 0, 0.2244, 0.127], ["H", "8n", 0.2497, 0.1147, 0], ["H", "8n", 0.2645, 0.3378, 0], ["H", "16o", 0.2311, 0.3878, 0.2455]], "relaxed_in": "r²SCAN", "starting_structure": "a calculated one from the Materials Project"}, "values": {"conductivity_W_per_m_K": null}, "ground_state": {"method": "r²SCAN", "program": "dft", "energy_above_hull_meV_per_atom": 0, "magnetic_order": "none"}, "notes_on_the_results": {"notes": ["The conductivity isn't settled, since at 600 K the calculated widths of its phonons are on average 8.1% of their frequencies, and we trust this perturbation theory only up to 8%. The fitted force constants give no imaginary phonon.", "The mesh of phonons is too coarse for it. The solution itself came to 1.85 W/(m K), as a mean over directions. That and the figures below may be far off, and count as no values. In our tests, crystals that were too anharmonic mostly came out at 0.4 to 0.9 times their measured conductivities, but CuI at 4 times. The force constants were fitted to the forces in 38 randomly displaced supercells, with Born charges found by perturbation theory with r²SCAN.", "By direction, the solution came to 2.51 W/(m K) along a, 1.66 along b and 1.39 along c.", "The heat capacity is 2.48 MJ/(m³ K). In displacements as large as classical thermal motion's, the cubic forces are 28% of the harmonic ones. The strongest bonds set that figure, which says little of a loosely held atom. Over all the modes, most of which carry little heat, the phonons' widths are on average 8.1% of their frequencies. Four-phonon collisions make 20% of the scattering of those that carry the heat.", "Half of the heat is carried by phonons below 52 cm⁻¹, and nine tenths below 334, in a spectrum that reaches 1405. Half is carried by free paths of over 14 nm, in modes that hold 0.71% of the heat capacity. Half is carried by phonons that are faster than 2.6 km/s, and half by those that live longer than 6.1 ps. These medians follow whichever modes still carry the heat, so more scattering can raise them.", "By frequency, in steps of 100 cm⁻¹ from zero, the shares of the heat are 74, 6, 7, 6, 1 and 1%, with 4% above 600. By branch, counted from the lowest at each wavevector, the first 6 carry 21, 18, 13, 16, 2 and 1%, and the other 111 together 30%.", "These are the 8 modes with the largest shares of the heat on this mesh of 126 wavevectors, each with its number of equivalent wavevectors, its frequency, speed and lifetime, and their joint share: branch 3 at q = (0, 0, 1/3), ×2, 28 cm⁻¹, 3.6 km/s, 25 ps, 5.5%; branch 4 at q = (0, 1/3, 0), ×2, 43 cm⁻¹, 3.9 km/s, 11 ps, 3.9%; branch 4 at q = (1/7, 0, 1/3), ×4, 54 cm⁻¹, 4.0 km/s, 7.1 ps, 3.8%; branch 4 at q = (1/7, 1/3, 0), ×4, 56 cm⁻¹, 3.5 km/s, 7.6 ps, 3.3%; branch 1 at q = (1/7, 1/3, 1/3), ×8, 34 cm⁻¹, 2.3 km/s, 8.8 ps, 2.9%; branch 2 at q = (1/7, 1/3, 1/3), ×8, 42 cm⁻¹, 2.2 km/s, 8.0 ps, 2.5%; branch 2 at q = (0, 1/3, 0), ×2, 28 cm⁻¹, 2.8 km/s, 13 ps, 2.4%; branch 2 at q = (1/7, 0, 0), ×2, 28 cm⁻¹, 3.2 km/s, 11 ps, 2.2%. The modes nearest Γ also stand for the longer waves that the mesh misses, so their shares, and those of the lowest frequencies, depend on the mesh. The four-phonon rates are sampled at random, so the lifetime and share of a mode that is scattered mostly that way can be far off.", "It would be 20% higher without four-phonon scattering, 4% higher with one isotope of each element, and 1% lower by relaxation times, which treat every collision as resisting the flow. Tunnelling between modes gives 35% of it, or 0.65 W/(m K), which is left out of the shares of the heat above. Our own correction for the longest sound waves, which phono3py's mesh samples poorly, gives 11% of the conductivity. In grains of 100 nm, whose walls scatter every phonon, it is 1.65 W/(m K), or 89% as much. That includes 0.65 W/(m K) of tunnelling, which was calculated again with the walls' scattering added to the modes' widths. Of the heat in those grains, tunnelling aside, half is carried below 54 cm⁻¹ and nine tenths below 360, and the lowest three branches carry 48%. With tunnelling, the conductivity within such a grain is 2.29 W/(m K) along a, 1.45 along b and 1.21 along c. Tunnelling isn't calculated again for the mean values without four-phonon scattering and with one isotope of each element, but is held at 0.65 W/(m K).", "By the fitted force constants, the lowest optical mode at Γ is 38 cm⁻¹, with 85% of its kinetic energy on Ba (69% on Ba2 and 16% on Ba1) and 12% on Mg; and the lowest mode of the waves that double the cell, at q = (0, 1/2, 1/2), is 34 cm⁻¹, with 89% of its kinetic energy on Ba (56% on Ba2 and 33% on Ba1). Under 40 cm⁻¹ the fit can be off by tens of cm⁻¹, and can hide a weak instability. A mode can be low because its atoms are heavy, so these shares needn't show which atom is held most loosely.", "At 600 K its phonons are strongly damped. Heat then also shifts their frequencies, which is left out, and can change the value by a third or more. Hydrogen's zero-point motion is large, and its effect on the force constants is left out. In our test, r²SCAN gave LiH 1.5 times its measured conductivity, and NaH 3 times a pressed pellet's.", "A separate calculation of its harmonic spectrum, by frozen waves, found no imaginary mode at its own wavevectors."]}, "run_times": {"this_property": ["Drawing of randomly displaced supercells: 4 s on 4 vCPUs (AMD EPYC).", "r²SCAN single point, 42 runs: from 9 s (117 atoms, 6 k-points) to 52 s (195 atoms, 9 k-points) on 16 vCPUs, summing to 13 min.", "r²SCAN DFPT permittivity and Born charges with their ground state (39 atoms, 24 k-points, further k-points of its own for the field's response): 22 s on 16 vCPUs (AMD EPYC).", "phono3py and FourPhonon, phonon Boltzmann transport with three-phonon scattering and randomly sampled four-phonon processes, after a fit of force constants to given forces (39 atoms, 126 three-phonon q-points): 8.1 min on 16 vCPUs (AMD EPYC).", "Together these used 5.7 vCPU-hours."]}}